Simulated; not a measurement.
{"formula": "In3Ga8Sn", "space_group": "P3m1", "property": "Bader charges", "method": {"name": "r²SCAN, with Bader's analysis of the density", "program": "our DFT code", "known_error": "In our tests on over 100 crystals, our DFT code's and VASP's mean charges of an element differed by 0.01 e in the median, and by about 0.3 e at most, in perchlorates, where our DFT code's match a calculation with all the electrons."}, "notes": ["Sites are numbered by element in the order of the structure's list, and are given only where an element's atoms differ by 0.05 e or more.", "A Bader charge is not an oxidation state: in a salt it's usually smaller, and in an alloy it also counts how the atoms share the space.", "Our own script averages the atoms' charges, and gives any maximum of the density on a bond between two like atoms of a non-metal or metalloid to those atoms.", "Electrons between the atoms, as in an electride, count as an atom's unless the density has a maximum there.", "The values leave out spin–orbit coupling.", "The remaining notes are on the crystal's structure and ground state.", "r²SCAN puts grey tin, the reference for Sn, about 0.1 eV per atom too far below white tin, the metal (against the real difference in Mehl et al., arXiv:2010.07168). So a metal's formation energy can be about 0.1 eV too high for each Sn atom, as our fit to measured intermetallics also finds, with a wide scatter. That changes its energy above the hull only where elemental Sn is a competing phase."], "values": {"mean_charges_e": {"In": 0.21, "Ga": -0.09, "Sn": 0.1}, "charges_of_unlike_sites_e": {"Ga1": -0.14, "Ga2": -0.11, "Ga3": -0.08, "Ga4": -0.08}, "mean_basin_volumes_Å3": {"In": 23.9, "Ga": 19.3, "Sn": 26.0}}, "structure": {"cell": {"a": 5.727, "c": 8.887}, "sites": [["In", "1a", 0, 0, 0], ["In", "1a", 0, 0, 0.3646], ["In", "1b", "1/3", "2/3", 0.484], ["Ga", "1c", "2/3", "1/3", 0.4297], ["Ga", "1c", "2/3", "1/3", 0.9273], ["Ga", "3d", 0.4944, 0.5056, 0.1748], ["Ga", "3d", 0.8392, 0.1608, 0.6791], ["Sn", "1b", "1/3", "2/3", 0.8448]], "relaxed_in": "r²SCAN", "starting_structure": "a calculated one from the Alexandria database"}, "ground_state": {"method": "r²SCAN", "program": "our DFT code", "energy_above_hull_meV_per_atom": 141, "magnetic_order": "none"}, "run_times": {"this_property": ["Our DFT code, r²SCAN single point with Bader charges (12 atoms, 450 k-points): 47 s on 4 vCPUs (AMD EPYC)."]}}